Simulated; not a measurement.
{"formula": "Rb2BeMnS4", "space_group": "Fddd", "property": "effective masses", "method": {"name": "r²SCAN+rVV10 without spin–orbit coupling or phonons, as the bare bands' conductivity masses, averaged over each edge's carriers at 300 K", "program": "The DFT code and BoltzTraP2 26.3.1"}, "notes": ["A carrier's mass is the harmonic mean over directions.", "The distance to the next band is the least at one k-point, among the states within 0.1 eV of the edge.", "The masses are averaged over magnetic domains.", "The moments are held in their order, which a real crystal may have lost at 300 K. Another order, even of nearly the same energy, can halve or double a heavy mass.", "The remaining notes are on the crystal's structure and ground state.", "Without a U, the gap in r²SCAN+rVV10 of a compound with moments on an open d shell can be several times too narrow.", "r²SCAN+rVV10 can choose the wrong magnetic order, or give one to a crystal that really has none."], "caution": "Some of these results are doubtful; see the notes after them.", "values": {"electron_mass_mₑ": 4.2, "electron_masses_by_direction_mₑ": {"along b": 2.6, "along a": 4.3, "along c": 9.9}, "electron_density_of_states_mass_mₑ": 6.6, "effective_density_of_conduction_states_at_300_K_per_cm3": 4.3e+20, "distance_to_the_next_conduction_band_of_its_spin_eV": 0.0, "hole_mass_mₑ": 4.5, "hole_masses_by_direction_mₑ": {"along a": 1.7, "along b": 17, "along c": 31}, "hole_density_of_states_mass_mₑ": 5.6, "effective_density_of_valence_states_at_300_K_per_cm3": 3.3e+20, "distance_to_the_next_valence_band_of_its_spin_eV": 0.0}, "structure": {"origin_choice": 2, "cell": {"a": 5.614, "b": 12.581, "c": 23.128}, "sites": [["Rb", "16g", 0.125, 0.125, 0.3023], ["Be", "8a", 0.125, 0.125, 0.125], ["Mn", "8b", 0.125, 0.125, 0.625], ["S", "32h", 0.1142, 0.2844, 0.4246]], "relaxed_in": "r²SCAN+rVV10", "starting_structure": "a calculated one from the Alexandria database"}, "ground_state": {"method": "r²SCAN+rVV10", "program": "dft", "energy_above_hull_meV_per_atom": 68, "magnetic_order": "antiferromagnetic"}, "notes_on_the_results": {"notes": ["The gap of these bands, 0.72 eV, is well under HSE06's, 1.47, but HSE06 can overstate the gaps of such compounds, so either may be the nearer.", "The magnetic cell is twice as large as the crystal's primitive cell. That folds the bands, so the next band can be the same one, brought from another wavevector."], "on_the_method": {"known_error": "We have no test on magnets or on bands as narrow as its electrons' and holes', whose masses depend strongly on the functional, and whose real carriers often hop as small polarons."}}, "run_times": {"this_property": ["r²SCAN+rVV10 single point with band energies, 7 runs (32 atoms, 60 k-points, spin-polarised): from 43 s (bands at 1 k-point) to 3.5 min (bands at 320 k-points) on 16 vCPUs, summing to 13 min.", "BoltzTraP2, band interpolation and Boltzmann transport (32 atoms, 18 bands, 560 irreducible k-points): 32 s on 4 vCPUs (Intel Xeon).", "Together these used 3.6 vCPU-hours."]}}